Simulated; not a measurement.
{"formula": "BaPtSi3", "space_group": "I4mm", "property": "electron–phonon coupling and superconductivity", "method": {"name": "Harmonic phonons and their coupling to the electrons by linear response in r²SCAN, without spin–orbit coupling, and then the isotropic Eliashberg equations, with an assumed μ* of 0.13, the conventional value (arXiv:cond-mat/9604124), which we take at the phonons' root mean square energy", "program": "dft", "known_error": "In our tests on 39 superconductors it gave 0.3 to 5.5 times the measured transition temperature, and typically 1.3 times, on 20 its λ was typically 1.5 times the value inferred from experiment, and a few metals that hardly superconduct, or don't, got transitions of up to 12 K."}, "notes": ["The mesh of phonons stands for a supercell 13 Å wide. The electrons' smearing of 0.4 eV, with which the phonons were calculated, can hide a weak charge-density wave. For the sums over the Fermi surface, the phonons and their coupling were interpolated onto a much denser mesh.", "Spin–orbit coupling is left out, which may matter with Pt.", "Our own script gets the gap at 0 K, which is Δ and not 2Δ, from the isotropic transition by Mitrović's fit, the coherence length from that gap, and the penetration depth from λ and the plasma energy, as means over directions for a crystal without defects."], "caution": "Some of these results are doubtful; see the notes after them.", "values": {"electron_phonon_coupling_lambda": 0.52, "lambda_by_the_element_that_moves": {"Ba": 0.08, "Pt": 0.09, "Si": 0.36}, "three_lowest_branches_share_of_lambda_percent": 20, "most_strongly_coupled_share_of_the_zone_that_gives_half_of_lambda_percent": 42, "superconducting_temperature_K": 2.0, "superconducting_temperature_at_other_mu_star_K": {"0.10": 3.3, "0.16": 1.1}, "superconducting_temperature_anisotropic_K": 2.2, "superconducting_temperature_by_mcmillans_formula_K": 2.3, "superconducting_temperature_by_allen_and_dynes_formula_K": 2.3, "superconducting_gap_meV": 0.3, "gap_spread_percent": 48, "london_penetration_depth_nm": 52, "coherence_length_nm": 320, "sommerfeld_coefficient_with_phonon_enhancement_mJ_per_K2_per_mol_of_formula_units": 6.0, "states_of_both_spins_at_fermi_level_per_eV_per_atom": 0.33, "plasma_energy_eV": 4.7, "root_mean_square_fermi_speed_1e6_m_per_s": 0.71, "coupling_weighted_logarithmic_mean_phonon_energy_meV": 21, "coupling_weighted_root_mean_square_phonon_energy_meV": 26, "lambda_times_mean_square_phonon_energy_meV2": 350, "phonon_energy_below_which_half_of_lambda_lies_meV": 24, "highest_phonon_energy_meV": 45}, "measured": ["The measured superconducting critical temperature is 2.25 K, on a polycrystal (Bauer et al., Physical Review B, 2009).", "Measured: Sommerfeld coefficient 1.14 mJ/(K²·mol of atoms) (BaNiSn3 type, heat capacity).", "Measured: electron–phonon coupling constant 0.5 (BaNiSn3 type, by McMillan's formula, assuming mu* = 0.13).", "Measured: electron–phonon coupling constant 0.5 (BaNiSn3 type).", "Measured: superconducting temperature 2.25 K (BaNiSn3 type)."], "structure": {"cell": {"a": 4.423, "c": 10.081}, "sites": [["Ba", "2a", 0, 0, 0], ["Pt", "2a", 0, 0, 0.3513], ["Si", "2a", 0, 0, 0.6074], ["Si", "4b", 0, 0.5, 0.2444]], "relaxed_in": "r²SCAN", "starting_structure": "a calculated one from the Materials Project"}, "ground_state": {"method": "r²SCAN", "program": "dft", "energy_above_hull_meV_per_atom": 14, "magnetic_order": "none"}, "notes_on_the_results": {"notes": ["The anisotropic transition temperature is from equations that let the gap vary over the Fermi surface, and follow the density of states away from the Fermi level. At a quarter of that temperature, the middle 90% of the states at the Fermi level have gaps of 0.27 to 0.42 meV, a spread of 48% of their mean.", "With an eighth of the points on the mesh for the Fermi surface, λ comes out within 1%, and the transition within 0.1 K. The full mesh's density of states is within 3% of the converged one. The phonons' own mesh wasn't refined. At q = (0.5, 0, 0.5) in the reciprocal axes of the cell that is given, where a distortion would double the primitive cell, the phonons are merely interpolated, so an instability there could be missed."]}, "run_times": {"this_property": ["r²SCAN single point, 2 runs (5 atoms): 6 s (5×5×5 k-mesh) and 7 s (864 k-points) on 4 vCPUs.", "r²SCAN relaxation (5 atoms, 400 k-points, 3 steps): 13 s on 4 vCPUs (Intel Xeon Platinum 8488C).", "r²SCAN DFPT electron–phonon coupling with its ground state, Boltzmann resistivity and Eliashberg equations (5 atoms, 432 k-points, 16-point q-mesh, 8,192-point fine k- and q-mesh): 40 min on 16 vCPUs (AMD EPYC).", "Together these used 11 vCPU-hours."]}}